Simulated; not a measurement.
{"formula": "VMoO5", "space_group": "Cm", "property": "vacancy", "of": {"defect": "O vacancy", "site": ["O", "2a", 0.916, 0, 0.619], "charge": 0}, "method": {"name": "r²SCAN+U (U = 1 eV on V and 2.7 eV on Mo) supercell, relaxed in a fixed cell", "program": "dft", "known_error": ""}, "notes": ["It is in an antiferromagnetic supercell of 84 atoms that repeats every 10.4 Å.", "With a U, the energy of elemental O has a shift that is fitted to measured formation enthalpies.", "In the compound the chemical potential of O is at most its element's, and wherever it is lower, the vacancy costs less by as much.", "Only the neutral defect was calculated, though in a crystal with a gap a charged one may cost less.", "An element's sites are numbered in the order in which the structure lists them.", "The remaining notes are on the crystal's structure and ground state.", "r²SCAN+U can choose the wrong magnetic order, or give one to a crystal that really has none.", "A U can give moments to a compound with one d electron that really has none, as it does the metal SrVO₃, and VO₂, whose ions really pair."], "caution": "The crystal's structure or ground state is in some doubt; see the notes after the results.", "values": {"formation_energy_with_its_atom_put_in_its_element_eV": 2.11, "element_as": "O₂'s fitted energy", "change_of_net_moment_muB": 2.0}, "structure": {"cell": {"a": 9.396, "b": 3.748, "c": 6.48, "beta": 131.94}, "sites": [["V", "2a", 0, 0, 0], ["Mo", "2a", 0.1272, 0, 0.675], ["O", "2a", 0.0494, 0, 0.3445], ["O", "2a", 0.2147, 0, 0.1134], ["O", "2a", 0.4149, 0, 0.9339], ["O", "2a", 0.6853, 0, 0.7521], ["O", "2a", 0.916, 0, 0.619]], "relaxed_in": "r²SCAN+U (U = 1 eV on V and 2.7 eV on Mo)", "starting_structure": "a calculated one from the Materials Project"}, "ground_state": {"method": "r²SCAN+U", "program": "dft", "energy_above_hull_meV_per_atom": 64, "magnetic_order": "antiferromagnetic"}, "notes_on_the_results": {"notes": ["Of the sites that DFT relaxed, the cheapest is O5.", "Relaxing moves the nearest atoms: 1 Mo by 0.23 Å outwards; 1 V by 0.31 Å outwards. The distances that shorten by 0.4 Å or more, to under 3.6 Å, are 1 Mo–O from 2.37 to 1.84 Å, 1 O–O from 3.83 to 3.18 Å and 1 O–O from 4.11 to 3.34 Å. One further O atom moves by 1.1 Å.", "The crystal's gap in r²SCAN+U is 1.29 eV, and the vacancy leaves no level deep in it, and no free electrons or holes. Its filled levels lie up to about 0.2 eV above the valence band, so any electrons that it frees lie there or lower.", "Taken as a simple anion's, the vacancy frees two electrons. A U can hold them on single atoms, so relaxations were started with them on chosen atoms, and with none chosen. In the lowest, they go mainly to 1 Mo at 1.8 Å and 1 Mo at 5.7 Å from the empty site. The moment within those atoms' spheres is 0.4 to 0.5 μB, against 0.1 in the crystal. Of the four starts, three ended in that state. The start on 1 Mo at 1.8 Å ended with them on 1 Mo at 1.8 Å, 1 Mo at 5.7 Å and 1 Mo at 6.4 Å, 0.35 eV higher. Other placements may be lower.", "A learned potential (PET-OMat) gave DFT its first guesses, and found no other low minimum by pushing the atoms around this vacancy. Also relaxed: O2, at the same energy (its largest move is O's 1.33 Å). Further sites were relaxed only with that potential, which puts O1, O3 and O4 higher, though it can misrank them.", "The remaining notes are on the crystal's structure and ground state.", "The crystal lies 64 meV per atom above another structure of this formula, one from our own calculations in space group P4/n.", "Another structure of this formula, one from the Materials Project in space group P4/n, lies 45 meV per atom below the crystal."]}, "run_times": {"this_property": ["The learned potential PET-OMat, relaxations of a supercell with a vacancy (83 atoms, 5 defect positions): 2.3 min on 16 vCPUs (AMD EPYC).", "r²SCAN+U single point, 8 runs (spin-polarised): from 14 s (14 atoms, 108 k-points) to 1.8 min (83 atoms, 18 k-points) on 16 vCPUs (AMD EPYC), summing to 10 min.", "r²SCAN+U single point (14 atoms, 48 k-points, spin-polarised): 16 s on 4 vCPUs (AMD EPYC).", "r²SCAN+U relaxation in a fixed cell, 13 runs (8 k-points, spin-polarised): from 1.9 min (84 atoms, 8 steps) to 5.6 min (83 atoms, 16 steps) on 16 vCPUs (AMD EPYC), summing to 37 min.", "Together these used 13 vCPU-hours.", "Its runs, timed or not, include those on the perfect crystal, but not any shared ones behind its element's energy."]}}